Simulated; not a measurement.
{"formula": "BaBi2Te4", "space_group": "Cmcm", "property": "effective masses", "method": {"name": "r²SCAN+rVV10 without spin–orbit coupling or phonons, as the bare bands' conductivity masses, averaged over each edge's carriers at 300 K", "program": "The DFT code and BoltzTraP2 26.3.1", "known_error": "In our tests on two lead chalcogenides, of whose gaps spin–orbit coupling takes much, masses without it were about four times the measured ones or more."}, "notes": ["A carrier's mass is the harmonic mean over directions.", "The distance to the next band is the least at one k-point, among the states within 0.1 eV of the edge.", "Coordinates of k are in the reciprocal axes of the conventional cell.", "The remaining notes are on the crystal's structure and ground state.", "Without spin–orbit coupling, the gap in r²SCAN+rVV10 of a compound of Pb, Bi or Po can be far wider than the real one, as it is in PbTe and Bi₂Te₃.", "With spin–orbit coupling a gap in r²SCAN+rVV10 is usually too narrow, so it needn't be nearer the real one than the gap without."], "caution": "Some of these results are doubtful; see the notes after them.", "structure": {"cell": {"a": 4.537, "b": 14.76, "c": 15.5}, "sites": [["Ba", "4c", 0, 0.1119, 0.25], ["Bi", "8f", 0, 0.365, 0.0686], ["Te", "4a", 0, 0, 0], ["Te", "4c", 0, 0.4426, 0.25], ["Te", "8f", 0, 0.2703, 0.6137]], "relaxed_in": "r²SCAN+rVV10", "starting_structure": "a calculated one from the Alexandria database"}, "values": {"electron_mass_mₑ": 0.2, "electron_masses_by_direction_mₑ": {"along a": 0.1, "along b": 0.25, "along c": 0.6}, "electron_density_of_states_mass_mₑ": 0.25, "effective_density_of_conduction_states_at_300_K_per_cm3": 3.2e+18, "conduction_bottom_at": "zone-boundary point k = (0, 1, 0)", "distance_to_the_next_conduction_band_eV": 0.04, "hole_mass_mₑ": 1.5, "hole_masses_by_direction_mₑ": {"along a": 1.2, "along b": 1.5, "along c": 1.8}, "hole_density_of_states_mass_mₑ": 2.0, "effective_density_of_valence_states_at_300_K_per_cm3": 7.2e+19, "valence_top_at": "Γ", "distance_to_the_next_valence_band_eV": 0.0}, "ground_state": {"method": "r²SCAN+rVV10", "program": "dft", "energy_above_hull_meV_per_atom": 50, "magnetic_order": "none"}, "notes_on_the_results": {"notes": ["Spin–orbit coupling, which is left out, takes much of HSE06's gap, so the real masses may be far from these, and even several times lighter.", "With spin–orbit coupling HSE06 leaves little or no gap, so the real crystal may be a semimetal without these band edges.", "The remaining notes are on the crystal's structure and ground state.", "Spin–orbit coupling takes the ground state's density of states at the Fermi level from 0.00 to 0.07 per eV per atom."]}, "run_times": {"this_property": ["r²SCAN+rVV10 single point with band energies, 6 runs (14 atoms, 48 k-points): from 11 s (bands at 28 k-points) to 56 s (bands at 320 k-points) on 16 vCPUs (AMD EPYC), summing to 3.2 min.", "BoltzTraP2, band interpolation and Boltzmann transport (14 atoms, 10 bands, 654 irreducible k-points): 14 s on 4 vCPUs (AMD EPYC).", "Together these used 53 vCPU-minutes."]}}